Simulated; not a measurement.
{"formula": "CsNH2SO3", "space_group": "P2_1/c", "property": "surface energy and band edges", "of": {"face": "(1 0 0)", "termination": "H, with O at 0.57 Å beneath it as cut"}, "method": {"name": "r²SCAN on a slab, with HSE06 for the band edges that are marked so", "program": "dft", "known_error": "In our tests on ten faces, ionisation energies were on average 0.4 eV off in HSE06 and 0.8 in r²SCAN, and up to 1.1 and 1.7 too low (MgO), and seven faces' affinities 0.3 and 0.4 eV off on average, and up to 0.9 and 1.2; the surface energy is untested."}, "notes": ["The slab is bare and stoichiometric. A learned potential (PET-OMat) chose its cut and starting positions, from which r²SCAN relaxed it, with its middle held. A reconstruction may have been missed.", "The remaining notes are on the crystal's structure and ground state.", "The gap in r²SCAN is typically 20 to 30% too narrow, by our tests."], "caution": "Some of these results are doubtful; see the notes after them.", "structure": {"cell": {"a": 8.231, "b": 7.61, "c": 8.431, "beta": 116.14}, "sites": [["Cs", "4e", 0.1846, 0.1449, 0.4433], ["N", "4e", 0.3573, 0.5325, 0.6443], ["H", "4e", 0.3663, 0.6084, 0.7481], ["H", "4e", 0.4841, 0.0104, 0.1693], ["S", "4e", 0.277, 0.6509, 0.4605], ["O", "4e", 0.105, 0.7209, 0.4431], ["O", "4e", 0.2581, 0.525, 0.3218], ["O", "4e", 0.4064, 0.7089, 0.9764]], "relaxed_in": "r²SCAN", "starting_structure": "a measured one from the Crystallography Open Database", "slab": {"atoms": 96, "thickness_A": 22.2, "surface_cell": {"a": 7.61, "b": 8.43, "gamma": 90.0}}}, "values": {"surface_energy_J_per_m2": 0.15, "ionisation_energy_eV": 6.23, "electron_affinity_eV": 0.26, "ionisation_energy_hse06_eV": 7.04, "electron_affinity_hse06_eV": 0.01, "tensile_surface_stress_averaged_over_directions_N_per_m": 0.1, "outer_atoms_move_out_from_slab_middle_A": {"H": 0.15}}, "ground_state": {"method": "r²SCAN", "program": "dft", "energy_above_hull_meV_per_atom": 60, "magnetic_order": "none"}, "notes_on_the_results": {"notes": ["The face is weakly bound and r²SCAN lacks long-range dispersion forces, so its surface energy may be too low.", "The cut breaks 6.2 Cs–O (3.17 Å) bonds per nm², besides 6.2 H···O (2.09 Å) hydrogen bonds, for the two new faces together.", "Another cut of this face gives 0.2 J/m².", "The remaining notes are on the crystal's structure and ground state.", "Learned potentials relaxed some other structures of this formula and put them higher, and DFT didn't calculate them, so one may still be lower."]}, "run_times": {"this_property": ["The learned potential PET-OMat, first guess at the structure, which DFT may not use (32 atoms): 8 s on 4 vCPUs (Intel Xeon).", "The learned potential PET-OMat, screening and relaxations of candidate slabs, 3 runs (at most 128 atoms): from 3.2 min (1 face) to 15 min (13 faces) on 16 vCPUs, summing to 22 min.", "r²SCAN relaxation in a fixed cell, 8 runs (6 k-points, cell with vacuum): from 33 s (64 atoms, 6 steps) to 3.2 min (96 atoms, 7 steps) on 16 vCPUs (Intel Xeon), summing to 12 min.", "r²SCAN single point, 15 runs: from 9 s (32 atoms, 36 k-points) to 99 s (160 atoms, 6 k-points, cell with vacuum) on 16 vCPUs (Intel Xeon), summing to 7.9 min.", "r²SCAN single point with band energies, 4 runs (cell with vacuum): from 59 s (96 atoms, 9 k-points, bands at 16 k-points) to 6.2 min (160 atoms, 6 k-points, bands at 14 k-points) on 16 vCPUs (Intel Xeon), summing to 11 min.", "r²SCAN single point with band energies (32 atoms, 20 k-points, bands at 1 k-point): 24 s on 4 vCPUs (Intel Xeon).", "HSE06 single point with band energies (32 atoms, 20 k-points, bands at 1 k-point): 34 s on 16 vCPUs (Intel Xeon).", "HSE06 single point, 4 runs (cell with vacuum): from 42 s to 2.2 min (both of those: 64 atoms, 4 k-points) on 16 vCPUs (Intel Xeon), summing to 6.7 min.", "Together these used 16 vCPU-hours.", "These runs were for 4 cuts of its faces together."]}}